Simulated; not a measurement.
{"formula": "Ca2YOsO6", "space_group": "P2_1/c", "property": "relaxed structure and formation energy", "method": {"name": "r²SCAN", "program": "dft", "known_error": "On oxides and halides in our tests, it missed measured formation enthalpies by 0.07 eV per atom and volumes by 1% on average. Its competing phases and elements may have used any of our builds. Put on one zero, their energies agreed within 0.13 meV per atom in nine of ten, but about one magnetic run in fifty ended in another state."}, "notes": ["A learned potential took the relaxation's first steps, and DFT finished it. No distortion of lower symmetry was looked for, except any that an order of spins or orbitals brings, so the crystal may be unstable against one.", "The values with spin–orbit coupling rest on a further run, with no atom moved and the spins started along c. All the others leave it out.", "The hull is built from a list of measured and predicted phases of these elements, in the same method. Most of those were relaxed by a learned potential and then loosely by DFT, which in a few left the potential's cell as it was.", "In our tests the cohesive energies of 22 transition metals missed by 0.4 eV per atom on average, and a compound carries its elements' errors in proportion.", "A label such as O1 counts that element's sites, in the structure's order.", "The formation energy is relative to fcc Ca, hcp Y (ferromagnetic in r²SCAN, unlike the real metal; the moments lower that metal by about 40 meV per Y atom), hcp Os and O₂ molecules.", "Our list of phases has no other structure of this formula, so none was compared.", "A non-collinear magnetic order, of which none was calculated, may be lower.", "With spin–orbit coupling a gap in r²SCAN is usually too narrow, so it needn't be nearer the real one than the gap without.", "The magnetic orders were compared without spin–orbit coupling, which is strong on Os, and can change which is lowest.", "r²SCAN can choose the wrong magnetic order, or give one to a crystal that really has none."], "caution": "Some of these results are doubtful; see the notes after them.", "values": {"formation_energy_eV_per_atom": -2.748, "energy_above_hull_meV_per_atom": 4, "cohesive_energy_eV_per_atom": 6.09, "band_gap_eV": 1.15, "gap_is_direct": false, "least_direct_gap_eV": 1.37, "density_g_per_cm3": 5.89, "volume_Å3_per_atom": 12.83, "magnetic_order": "antiferromagnetic", "kind_of_order_is_decided_in_this_method": true, "net_moment_μB_per_formula_unit": 0.0, "formation_energy_with_spin_orbit_eV_per_atom": -2.75, "band_gap_with_spin_orbit_eV": 1.0, "dimensions_of_bonding": 3, "is_polar": false, "nearest_neighbours_Å": {"Os–O": 1.96, "Y–O": 2.22, "Ca–O": 2.34}, "neighbours": {"Ca": "8 O at 2.34 to 2.88 Å [1 more O at 3.35 Å]", "Y": "6 O (2 at 2.22 and 4 at 2.24 Å) [YO₆ octahedron, angles 86 to 94°]", "Os": "6 O (2 at 1.96, 2 at 1.97 and 2 at 1.98 Å) [OsO₆ octahedron]", "O1": "1 Os at 1.97 Å, 1 Y at 2.24 Å and 2 Ca at 2.34 and 2.41 Å", "O2": "1 Os at 1.96 Å, 1 Y at 2.22 Å and 3 Ca (1 at 2.35, 1 at 2.64 and 1 at 2.85 Å)", "O3": "1 Os at 1.98 Å, 1 Y at 2.24 Å and 3 Ca (1 at 2.37, 1 at 2.60 and 1 at 2.88 Å)"}, "shortest_distances_of_other_pairs_Å": {"Ca–Y": 3.25, "Ca–Os": 3.26, "Ca–Ca": 3.88, "Y–Os": 4.0}, "lowest_mixture_of_other_formulas": [{"formula": "Ca4Os2O9", "space_group": "P2_1/c", "share_of_atoms": 0.75, "formation_energy_eV_per_atom": -2.38, "structure_is_by_analogy": true}, {"formula": "Y2O3", "space_group": "Ia-3", "share_of_atoms": 0.25, "formation_energy_eV_per_atom": -3.871, "structure_is_from": "the Materials Project"}], "energy_above_that_mixture_meV_per_atom": 4}, "structure": {"cell": {"a": 5.556, "b": 5.78, "c": 9.696, "beta": 124.5}, "sites": [["Ca", "4e", 0.2653, 0.0562, 0.7488], ["Y", "2a", 0, 0, 0], ["Os", "2d", 0.5, 0, 0.5], ["O", "4e", 0.1576, 0.0452, 0.2681], ["O", "4e", 0.2683, 0.6856, 0.0544], ["O", "4e", 0.3836, 0.2169, 0.0623]], "relaxed_in": "r²SCAN", "before_relaxation": {"source": "a calculated one from the Alexandria database", "space_group": "P2_1/c", "cell": {"a": 5.614, "b": 5.833, "c": 9.796, "beta": 124.47}, "sites": [["Ca", "4e", 0.2649, 0.0551, 0.7488], ["Y", "2a", 0, 0, 0], ["Os", "2d", 0.5, 0, 0.5], ["O", "4e", 0.1567, 0.046, 0.2679], ["O", "4e", 0.2686, 0.6858, 0.055], ["O", "4e", 0.3838, 0.2163, 0.0627]]}}, "notes_on_the_results": {"notes": ["Through its 8 O, Ca shares faces with 1 Y and 1 Os, edges with 4 Ca, 2 Y and 2 Os, and corners with 6 Ca, 1 Y and 1 Os. Through its 6 O, Y shares faces with 2 Ca, edges with 4 Ca, and corners with 2 Ca and 6 Os. Through its 6 O, Os shares faces with 2 Ca, edges with 4 Ca, and corners with 2 Ca and 6 Y.", "The band gap is indirect, from the zone-boundary point k = (0.5, 0.5, 0) to the zone-boundary point k = (0, 0, 0.5). The least direct gap lies at the zone-boundary point k = (0, 0, 0.5). Here k is in the reciprocal axes of the conventional cell.", "Without a U, the gap in r²SCAN of a compound with moments on an open d shell can be several times too narrow."]}, "run_times": {"relaxation_and_ground_state": ["The learned potential PET-MAD, first guess at the structure, which DFT may not use (20 atoms): 15 s on 4 vCPUs (AMD EPYC).", "r²SCAN single point, 2 runs (20 atoms): 10 s (54 k-points, light settings) and 18 s (36 k-points, spin-polarised) on 4 vCPUs (Intel Xeon).", "r²SCAN single point, 14 runs (spin-polarised): from 5 s (20 atoms, 72 k-points, light settings) to 23 s (40 atoms, 32 k-points, light settings) on 16 vCPUs (AMD EPYC), summing to 2.8 min.", "r²SCAN relaxation (20 atoms, 72 k-points, spin-polarised, 5 steps): 10 s on 16 vCPUs (AMD EPYC).", "r²SCAN single point with band energies, 4 runs (20 atoms, spin-polarised): from 14 s (24 k-points, bands at 14 k-points) to 37 s (150 k-points, bands at 29 k-points) on 16 vCPUs, summing to 1.7 min.", "r²SCAN+SOC single point with band energies, 2 runs (20 atoms, 24 k-points): 14 s (with a search for the band edges over many further k-points) and 18 s (bands at 14 k-points) on 16 vCPUs (AMD EPYC).", "Together these used 87 vCPU-minutes."]}}